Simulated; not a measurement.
{"formula": "Sc4Pt3Ag", "space_group": "R-3m", "property": "plasma frequency and Fermi velocity", "method": {"name": "r²SCAN", "program": "The DFT code and BoltzTraP2 26.3.1", "known_error": "In our tests on 28 metals, its plasma frequencies missed the measured ones by 13% in the median and were mostly too high, most of all in the magnets Fe and FeSn, at 1.7 and 2.6 times the measured."}, "notes": ["BoltzTraP2 interpolated the bands from 1030 irreducible k-points. The sums over the Fermi surface are at 300 K, without spin–orbit coupling. The plasma frequency is Drude's, unscreened. All electrons are taken to have one mean free path λ, which isn't calculated. Correlations that make electrons heavier are left out."], "values": {"plasma_frequency_eV": 4.66, "rms_fermi_velocity_1e5_m_per_s": 4.88, "resistivity_times_mean_free_path_1e-16_ohm_m2": 12.1, "lowest_plasma_frequency_eV": 4.5, "highest_plasma_frequency_eV": 4.73, "resistivity_times_mean_free_path_along_best_axis_1e-16_ohm_m2": 11.6, "resistivity_times_mean_free_path_along_worst_axis_1e-16_ohm_m2": 13.2}, "structure": {"cell": {"a": 4.679, "c": 22.976}, "sites": [["Sc", "6c", 0, 0, 0.1222], ["Sc", "6c", 0, 0, 0.3722], ["Pt", "3a", 0, 0, 0], ["Pt", "6c", 0, 0, 0.2472], ["Ag", "3b", 0, 0, 0.5]], "relaxed_in": "r²SCAN", "starting_structure": "a calculated one from the Alexandria database"}, "ground_state": {"method": "r²SCAN", "program": "dft", "energy_above_hull_meV_per_atom": 5, "magnetic_order": "none"}, "notes_on_the_results": {"notes": ["The plasma frequency is 4.73 eV in the ab plane and 4.50 along c, with a root mean square of 4.66. On their own k-mesh, these sums have 0.63 states per eV and atom at the Fermi level.", "The resistivity times λ is 11.6 × 10⁻¹⁶ Ω m² in the ab plane and 13.2 along c, with a harmonic mean of 12.1."]}, "run_times": {"this_property": ["r²SCAN single point with band energies, 2 runs (8 atoms, 338 k-points): 19 s (bands at 58 k-points) and 20 s (bands at 144 k-points) on 4 vCPUs (AMD EPYC).", "r²SCAN single point with band energies, 5 runs (8 atoms, 338 k-points): from 9 s (bands at 320 k-points) to 26 s (bands at 1,030 k-points) on 16 vCPUs (AMD EPYC), summing to 73 s.", "BoltzTraP2, band interpolation and Boltzmann transport, 4 runs (8 atoms): from 6 s (5 bands, 58 irreducible k-points) to 13 s (6 bands, 1,030 irreducible k-points) on 4 vCPUs (AMD EPYC), summing to 35 s.", "Together these used 24 vCPU-minutes."]}}